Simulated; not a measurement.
{"formula": "Ca2MgBi2", "space_group": "Cmc2_1", "property": "effective masses", "method": {"name": "r²SCAN+rVV10 without spin–orbit coupling or phonons, as the bare bands' conductivity masses, averaged over each edge's carriers at 300 K", "program": "The DFT code and BoltzTraP2 26.3.1", "known_error": "In our tests on two lead chalcogenides, of whose gaps spin–orbit coupling takes much, masses without it were about four times the measured ones or more."}, "notes": ["A carrier's mass is the harmonic mean over directions.", "The distance to the next band is the least at one k-point, among the states within 0.1 eV of the edge.", "Coordinates of k are in the reciprocal axes of the conventional cell.", "The remaining notes are on the crystal's structure and ground state.", "The ground state's two gaps alone don't show whether spin–orbit coupling has inverted the bands.", "Without spin–orbit coupling, the gap in r²SCAN+rVV10 of a compound of Pb, Bi or Po can be far wider than the real one, as it is in PbTe and Bi₂Te₃.", "With spin–orbit coupling a gap in r²SCAN+rVV10 is usually too narrow, unless the bands are inverted, so it needn't be nearer the real one than the gap without."], "caution": "Some of these results are doubtful; see the notes after them.", "structure": {"cell": {"a": 4.726, "b": 17.624, "c": 7.444}, "sites": [["Ca", "4a", 0, 0.023, 0], ["Ca", "4a", 0, 0.1982, 0.3198], ["Mg", "4a", 0, 0.401, 0.1697], ["Bi", "4a", 0, 0.178, 0.7752], ["Bi", "4a", 0, 0.433, 0.7798]], "relaxed_in": "r²SCAN+rVV10", "starting_structure": "a calculated one from the Open Quantum Materials Database"}, "values": {"electron_mass_mₑ": 0.3, "electron_masses_by_direction_mₑ": {"along a": 0.13, "along c": 0.83, "along b": 0.9}, "electron_density_of_states_mass_mₑ": 0.45, "effective_density_of_conduction_states_at_300_K_per_cm3": 7.6e+18, "conduction_bottom_at": "zone-boundary point k = (0, 1, 0)", "distance_to_the_next_conduction_band_eV": 0.98, "hole_mass_mₑ": 0.26, "hole_masses_by_direction_mₑ": {"along c": 0.11, "along b": 0.63, "along a": 0.71}, "hole_density_of_states_mass_mₑ": 0.36, "effective_density_of_valence_states_at_300_K_per_cm3": 5.3e+18, "valence_top_at": "Γ", "distance_to_the_next_valence_band_eV": 0.13}, "ground_state": {"method": "r²SCAN+rVV10", "program": "dft", "energy_above_hull_meV_per_atom": 0, "magnetic_order": "none"}, "notes_on_the_results": {"notes": ["Spin–orbit coupling, which is left out, takes much of HSE06's gap, so the real masses may be far from these, and even several times lighter.", "Spin–orbit coupling may invert these bands, which would make these masses false."]}, "run_times": {"this_property": ["r²SCAN+rVV10 single point with band energies, 6 runs (10 atoms, 120 k-points): from 12 s (bands at 40 k-points) to 32 s (bands at 320 k-points) on 16 vCPUs (AMD EPYC), summing to 1.9 min.", "BoltzTraP2, band interpolation and Boltzmann transport (10 atoms, 4 bands, 549 irreducible k-points): 12 s on 4 vCPUs (Intel Xeon).", "Together these used 32 vCPU-minutes."]}}